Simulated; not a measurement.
{"formula": "Li8Hg3", "space_group": "R-3m", "property": "relaxed structure and formation energy", "method": {"name": "r²SCAN", "program": "our DFT code", "known_error": "On alloys and other crystals with few anions or none in our tests, it missed measured formation enthalpies by 0.05 eV per atom and volumes by 1.5% on average. Its competing phases and elements may have used any of our builds. Put on one zero, their energies agreed within 0.13 meV per atom in nine of ten, but about one magnetic run in fifty ended in another state."}, "notes": ["A learned potential took the relaxation's first steps, and DFT finished it. No distortion of lower symmetry was looked for, except any that an order of spins or orbitals brings, so the crystal may be unstable against one.", "The values with spin–orbit coupling rest on a further run, with no atom moved. All the others leave it out. In our tests on six compounds, our DFT code and VASP differed by 0.01 eV per atom on average in the coupling's effect on the formation energy.", "The hull is built from a list of measured and predicted phases of these elements, in the same method. Most of those were relaxed by a learned potential and then loosely by DFT, which in a few left the potential's cell as it was.", "The states at the Fermi level are averaged over about 0.1 eV.", "A label such as Li1 counts that element's sites, in the structure's order.", "The formation energy is relative to bcc Li and solid Hg."], "values": {"formation_energy_eV_per_atom": -0.292, "energy_above_hull_meV_per_atom": 4, "cohesive_energy_eV_per_atom": 1.57, "band_gap_eV": 0.0, "states_at_fermi_level_per_eV_per_atom": 0.36, "unenhanced_sommerfeld_coefficient_mJ_per_K2_per_mol_of_atoms": 0.86, "density_g_per_cm3": 5.77, "volume_Å3_per_atom": 17.2, "magnetic_order": "none", "formation_energy_with_spin_orbit_eV_per_atom": -0.329, "band_gap_with_spin_orbit_eV": 0.0, "states_at_fermi_level_with_spin_orbit_per_eV_per_atom": 0.37, "dimensions_of_bonding": 3, "is_polar": false, "nearest_neighbours_Å": {"Li–Hg": 2.76, "Li–Li": 2.78}, "neighbours": {"Li1": "10 Li (4 at 2.79 to 2.81 and 6 at 3.24 to 3.30 Å) and 4 Hg (1 at 2.79 and 3 at 2.80 Å)", "Li2": "8 Li (5 at 2.78 to 2.83 and 3 at 3.30 Å) and 6 Hg (3 at 2.86 and 3 at 3.27 Å)", "Li3": "8 Li (3 at 2.79, 4 at 2.83 and 1 at 2.85 Å) and 6 Hg (3 at 3.18 and 3 at 3.28 Å)", "Li4": "4 Hg (1 at 2.76 and 3 at 2.81 Å) and 10 Li (4 at 2.83 to 2.85 and 6 at 3.23 to 3.24 Å)", "Hg1": "14 Li (2 at 2.79, 6 at 2.81 and 6 at 3.28 Å)", "Hg2": "13 Li at 2.76 to 3.27 Å and 1 Hg at 2.99 Å"}, "lowest_mixture_of_other_formulas": [{"formula": "Li5Hg2", "space_group": "C2/m", "share_of_atoms": 0.636, "formation_energy_eV_per_atom": -0.303, "structure_is_by_analogy": true}, {"formula": "Li3Hg", "space_group": "I4/mmm", "share_of_atoms": 0.364, "formation_energy_eV_per_atom": -0.284, "structure_is_from": "the Materials Project"}], "energy_above_that_mixture_meV_per_atom": 4}, "structure": {"cell": {"a": 4.592, "c": 31.082}, "sites": [["Li", "6c", 0, 0, 0.0899], ["Li", "6c", 0, 0, 0.1803], ["Li", "6c", 0, 0, 0.2713], ["Li", "6c", 0, 0, 0.3631], ["Hg", "3a", 0, 0, 0], ["Hg", "6c", 0, 0, 0.452]], "relaxed_in": "r²SCAN", "before_relaxation": {"source": "a calculated one from the Open Quantum Materials Database", "space_group": "R-3m", "cell": {"a": 4.533, "c": 30.929}, "sites": [["Li", "6c", 0, 0, 0.0896], ["Li", "6c", 0, 0, 0.1801], ["Li", "6c", 0, 0, 0.2714], ["Li", "6c", 0, 0, 0.3627], ["Hg", "3a", 0, 0, 0], ["Hg", "6c", 0, 0, 0.4509]]}}, "notes_on_the_results": {"notes": ["Another structure of this formula, one from Alexandria in space group C2/m, lies 3 meV per atom below the crystal, which counts as a tie, and has nearly the same volume.", "The relaxed crystal is itself among the listed phases, one from OQMD.", "No moments survive from a start with parallel spins."]}, "run_times": {"relaxation_and_ground_state": ["The learned potential PET-MAD, first guess at the structure, which DFT may not use (11 atoms): 14 s on 4 vCPUs (AMD EPYC).", "Our DFT code, r²SCAN single point, 4 runs (11 atoms): from 8 s (242 k-points, light settings) to 28 s (578 k-points) on 4 vCPUs (Intel Xeon), summing to 78 s.", "Our DFT code, r²SCAN relaxation, 2 runs (11 atoms): 4 s (256 k-points, 5 steps) and 5 s (578 k-points, 4 steps) on 16 vCPUs (AMD EPYC).", "Our DFT code, r²SCAN single point with band energies (11 atoms, 338 k-points, bands at 154 k-points): 12 s on 16 vCPUs (Intel Xeon).", "Our DFT code, r²SCAN single point with density of states (11 atoms, 100 k-points, 800-point k-mesh for the density of states): 16 s on 4 vCPUs (Intel Xeon).", "Our DFT code, r²SCAN+SOC single point with density of states (11 atoms, 100 k-points, 800-point k-mesh for the density of states): 7 s on 16 vCPUs (AMD EPYC).", "Together these used 15 vCPU-minutes."]}}